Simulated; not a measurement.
{"formula": "Ti2CoNiIr2Ga2", "space_group": "P-4m2", "property": "Mössbauer parameters", "of": {"nucleus": "193Ir"}, "method": {"name": "r²SCAN", "program": "dft", "known_error": "These runs use the DFT code's usual PAW data, as the ground state did."}, "notes": ["The hyperfine field rests on the calculated magnetic order, leaves out its orbital and dipolar parts, which can be as large, and isn't given as a value. It has hardly been tested at this nucleus, and may be several times off.", "Spin–orbit coupling is left out, which can move the gradients at and beside Ir. In our tests it moved some heavy elements' by next to nothing, and Bi's in Bi₂Se₃ by over half.", "The gradients are those of the magnetic state, whose order, uneven filling of the orbitals or slight distortion can give a site a gradient or an asymmetry that the structure's symmetry forbids.", "The remaining notes are on the crystal's structure and ground state.", "r²SCAN can give a metal moments that are too large, or that the real one lacks, and can choose the wrong order."], "values": {"sites": {"Ir1": {"isomer_shift_mm_per_s": 0.94, "quadrupole_splitting_mm_per_s": 1.16, "Vzz_1e21_V_per_m2": 7.52, "asymmetry": 0, "Vzz_axis": "along c", "contact_hyperfine_field_T": null}, "Ir2": {"isomer_shift_mm_per_s": 0.92, "quadrupole_splitting_mm_per_s": -1.11, "Vzz_1e21_V_per_m2": -7.2, "asymmetry": 0, "Vzz_axis": "along c", "contact_hyperfine_field_T": null}}, "mean_isomer_shift_mm_per_s": 0.93}, "structure": {"cell": {"a": 4.248, "c": 6.004}, "sites": [["Ti", "2g", 0, 0.5, 0.2494], ["Co", "1a", 0, 0, 0], ["Ni", "1c", 0.5, 0.5, 0.5], ["Ir", "1b", 0.5, 0.5, 0], ["Ir", "1d", 0, 0, 0.5], ["Ga", "2g", 0, 0.5, 0.7504]], "relaxed_in": "r²SCAN", "starting_structure": "a calculated one from the Open Quantum Materials Database"}, "ground_state": {"method": "r²SCAN", "program": "dft", "energy_above_hull_meV_per_atom": 0, "magnetic_order": "antiferromagnetic"}, "notes_on_the_results": {"notes": ["The parameters are for atoms at rest. Velocities are for the γ ray of 73 keV. The splitting has the sign of eQVzz, for the ground level's tabulated quadrupole moment Q of +751 mb (Stone, IAEA, INDC(NDS)-0833, 2021). A site's number counts its element's sites in the structure's order.", "At Ir1 the calculation gives a contact hyperfine field of zero.", "At Ir2 the calculation gives a contact hyperfine field of size 26.2 T.", "By Löwdin's projections in the DFT code, Ir1's d orbitals hold 8.06 electrons, and dxy + dx²−y² − (dxz + dyz)/2 − dz² is −0.01, with z along the axis of Vzz; Ir2's d orbitals hold 8.09 electrons, and dxy + dx²−y² − (dxz + dyz)/2 − dz² is +0.02, with z along the axis of Vzz. These counts move charge from anions to cations, so they compare only between sites with like neighbours, and to about 0.03 electron. A positive imbalance makes Vzz more positive, but uneven p orbitals, which aren't counted, often outweigh it.", "The isomer shift is against Ir metal, from the density at the nucleus by a straight line that is fitted to the measured shifts of 7 sites. So few sites make the known error itself unsure, and five of them are complex ions, which we calculated in salts of our own choice."]}, "run_times": {"this_property": ["r²SCAN single point with electric field gradients (16 atoms, 864 k-points, spin-polarised): 2.3 min on 16 vCPUs (Intel Xeon).", "r²SCAN single point with electric field gradients on a coarser k-mesh as a check (16 atoms, 392 k-points, spin-polarised): 3.2 min on 4 vCPUs (Intel Xeon).", "r²SCAN single point (16 atoms, 384 k-points, spin-polarised): 96 s on 16 vCPUs (AMD EPYC).", "Together these used 75 vCPU-minutes."]}}